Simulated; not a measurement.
{"formula": "Fe2P", "space_group": "P-62m", "property": "the elastic constants, and the bulk, shear and Young's moduli", "method": {"name": "small strains, starting from the crystal as relaxed in vdW-DF-cx", "program": "VASP 6.6.1", "run_in": "vdW-DF-cx", "as_run": ["VASP strained the relaxed crystal, in vdW-DF-cx."], "in_general": "The cell is strained slightly along each independent direction, its atoms are relaxed, and the elastic constants are read from the stresses, in the ground state's own method and magnetic order. The moduli are Hill's means for a dense polycrystal at 0 K. They say how a perfect crystal gives at first, and nothing of when it yields or breaks. Our DFT code, VASP or ABINIT gives the forces and stresses, and our own scripts fit the constants to them. Outside our DFT code they also relax the atoms, and they correct VASP's stress for its cutoff."}, "notes": ["VASP strained the relaxed crystal, in vdW-DF-cx."], "structure": {"cell": {"a": 5.675, "c": 3.438}, "sites": [["Fe", "3f", 0.3999, 0, 0], ["Fe", "3g", 0.743, 0, 0.5], ["P", "1a", 0, 0, 0], ["P", "2d", "1/3", "2/3", 0.5]], "relaxed_in": "vdW-DF-cx", "starting_structure": "a measured one from the Crystallography Open Database"}, "values": {"bulk_modulus_in_GPa": null, "shear_modulus_in_GPa": null, "Young's_modulus_in_GPa": null}, "notes_on_the_results": {"notes": ["Stiffness: no result. A strained cell's calculation didn't finish."]}, "run_times": {"this_calculation": ["The learned potential PET-OMat, finite-difference Hessian to precondition DFT's relaxation, 3 runs (18 atoms): 12 to 14 s each on 4 vCPUs (AMD EPYC), summing to 38 s.", "VASP, vdW-DF-cx relaxation in a fixed cell for the elastic constants, 2 runs (18 atoms, 900 k-points, spin-polarised): 15 min (2 steps) and 49 min (4 steps) on 32 vCPUs.", "VASP, vdW-DF-cx relaxation in a fixed cell for the elastic constants, unfinished (18 atoms, 900 k-points, spin-polarised): 5.0 h on 32 vCPUs (AMD EPYC).", "Together these used 194 vCPU-hours."]}}